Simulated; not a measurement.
{"formula": "Mg2ZnO3", "space_group": "Cmc2_1", "property": "point defect", "of": {"defect": "Li on Mg's site"}, "method": {"name": "r²SCAN supercell at one k-point, searched from several starting structures in PBEsol, corrected for its size, and set against HSE06's band edges", "program": "VASP 6.6.1, with our DFT code for the band edges and the permittivity, and pydefect 0.10.1 for the correction", "known_error": "Twenty-four acceptors' levels were 0.26 eV from measured ones on average, and mostly too deep, and localised holes were up to 0.8 eV too deep; formation energies were 0.5 eV off for Schottky and Frenkel pairs, nearly all in halides, and a like calculation of neutral oxygen vacancies was 0.8 eV off."}, "notes": ["Charges from +1 to −1 were calculated, in a supercell of 72 atoms whose images lie 9.8 Å apart. There, at one mean-value k-point, away from Γ, VASP relaxed ten defect structures with PBEsol, and then, with r²SCAN, the best at each charge that the defect held. A relaxation stops, often at its first step in the second functional, once it is predicted to gain under 4 meV more in the first or 8 meV in the second, and that gain is counted. One that runs out of steps may have up to 50 meV left. The size correction (after Kumagai and Oba) uses a static permittivity of 6.1 to 7.3 by axis.", "The remaining notes are on the crystal's structure and ground state.", "The gap in r²SCAN is typically 20 to 30% too narrow, by our tests."], "caution": "Some of these results are doubtful; see the notes after them.", "values": {"host_band_gap_eV": 4.3, "stable_charges": [0, -1], "further_charges_may_be_stable": true, "transition_levels": [{"charges": "0/-1", "above_valence_band_eV": 1.52, "below_conduction_band_eV": 2.78, "kind": "hole localised at the defect"}], "formation_energy_with_fermi_level_at_valence_band_top_eV": {"+1": 1.92, "0": 1.31, "-1": 2.83}, "formation_energy_with_fermi_level_in_mid_gap_eV": 0.68, "growth_for_these_energies": {"favours_the_defect": "most", "chemical_potentials_from_elements_at_0_K_eV": {"Li": -2.47, "Mg": -4.85}, "in_equilibrium_with": ["the phases into which the crystal would decompose, in its place", "O₂ gas at 1000 K and 1 bar", "solid MgO from the Materials Project", "solid ZnO from the Materials Project", "solid Li₁₀Zn₄O₉ from the Materials Project"]}, "unpaired_electrons": {"0": 1, "-1": 0}, "capture_of_a_carrier": {"charge_before": 0, "captures": "electron", "zero_phonon_line_eV": 2.78, "relaxation_energy_eV": 0.9, "mean_phonon_energy_meV": 55, "huang_rhys_factor": 16.2, "classical_barrier_to_nonradiative_capture_eV": 0.98, "emission_peak_if_radiative_eV": 1.88, "emission_width_at_300_K_eV": 0.59}}, "structure": {"cell": {"a": 9.781, "b": 5.645, "c": 5.131}, "sites": [["Mg", "8b", 0.1663, 0.168, 0], ["Zn", "4a", 0, 0.3324, 0.4979], ["O", "4a", 0, 0.3329, 0.8865], ["O", "8b", 0.1677, 0.1648, 0.3856]], "relaxed_in": "r²SCAN", "starting_structure": "a calculated one from the Alexandria database"}, "ground_state": {"method": "r²SCAN", "program": "our DFT code", "energy_above_hull_meV_per_atom": 72, "magnetic_order": "none"}, "notes_on_the_results": {"notes": ["Aligned by the mean electrostatic potential, HSE06's valence-band top lies 0.87 eV below r²SCAN's, and its conduction-band bottom 0.26 eV above r²SCAN's, whose gap is 3.17 eV with the supercell's settings. Unless it is said below, a deep level stays put while those edges move, so its depth changes by that edge's shift.", "At the level (0/−1) the hole is localised on a single O (one with 1 Li, 1 Mg and 2 Zn neighbours). Its energy is taken from the orbital that it empties, in the distorted cell with that orbital filled, since r²SCAN would spread it out, and moves with the valence-band top from r²SCAN to HSE06. It isn't known whether the defect can turn positive, since no starting structure put a second hole into the first one's distortion.", "At a charge of −1, it has 4 O at 1.98 to 2.00 Å, where Mg had 4 O at 1.97 Å. At a charge of 0 the defect has the localised hole. 68% of its orbital is on one O, with 7% on one Zn nearby. The O's bond to Mg, of 1.93 Å, lengthens by 0.08 Å, its 2 bonds to Zn, of 1.95 Å, lengthen by 0.04 Å, and its bond to Li, of 1.98 Å, lengthens by 0.45 Å. The O moves 0.24 Å relative to those neighbours.", "At a charge of +1 it or the atoms near it can rearrange, but the best such structure that was found misses being stable by 0.61 eV where it comes nearest: it has 4 O at 1.86 to 1.97 Å, where Mg had 4 O at 1.97 Å, and lies 0.4 Å off the site, and 2 O atoms have moved 0.8 to 1.0 Å off their sites, and two O have formed a bond of 1.54 Å.", "These energies put the crystal 72 meV per atom above its competing phases of other formulas, so it is taken as level with them, which narrows the chemical potentials' range or fixes them.", "At a charge of 0 the defect can capture an electron from the conduction-band bottom, which frees 2.78 eV. The atoms then move, by 2.0 amu^½ Å in mass-weighted distance, and give 0.90 eV to phonons, so the emission peaks at 1.88 eV. Of that relaxation, 0.32 eV is the correction for the cell's size, mostly for the ions' polarisation beyond it. The motion and its forces are only those within the cell. By the forces that set off that motion, the phonons' mean energy is 55 meV, and so the Huang–Rhys factor is 16. That makes the band 0.53 eV wide at half its height in the cold, and 0.59 eV at 300 K. The two states' parabolas cross 0.98 eV up, which is the classical barrier to capture without light. Any error in HSE06's gap passes into these energies. Stiff modes rule the phonons' mean energy, so the Huang–Rhys factor is a lower bound. In our tests in GaN, this method's emission peaks were 0.15 to 0.9 eV too low.", "By this method a hole also traps itself in the perfect crystal, by 0.38 eV, so no more than the rest of its depth binds it to the defect.", "O₂ is taken as no richer than at 1000 K and 1 bar, and all else is at 0 K. With the Fermi level less than 1.47 eV below the conduction-band bottom its energy is below zero, so it would form until it had pushed the Fermi level back. No growth is in equilibrium with so unstable a crystal. Its own atoms' chemical potentials are on average 0.07 eV higher than those that are used, and one element's may be many times that, which would shift the formation energies, but not the levels.", "Only the nearest neighbours are listed, so longer bonds may be left out. HSE06 often makes so wide a gap too narrow, by a few tenths of an eV or, in the widest, by over 2 eV, so levels may lie further from one edge or both than is given, and one just inside the true gap may be missed. The edges' error also passes into the formation energies of charged states, and of those with a shallow or localised carrier.", "The remaining notes are on the crystal's structure and ground state.", "Another structure of this formula, one from the Materials Project in space group P-3m1, lies 38 meV per atom below the crystal."]}, "run_times": {"this_property": ["Our DFT code, r²SCAN single point (12 atoms, 72 k-points): 8 s on 4 vCPUs (AMD EPYC).", "Our DFT code, HSE06 single point (12 atoms, 36 k-points): 18 s on 16 vCPUs (AMD EPYC).", "Our DFT code, r²SCAN single point with band energies (12 atoms, 150 k-points, bands at 4 k-points): 12 s on 4 vCPUs (AMD EPYC).", "Our DFT code, r²SCAN DFPT Γ-point phonons, permittivity and Born charges with their ground state (12 atoms, 72 k-points, further k-points of its own for the field's response): 24 s on 16 vCPUs (AMD EPYC).", "pydefect, finite-size charge corrections, 16 runs: 2 to 3 s each on 4 vCPUs (AMD EPYC), summing to 36 s.", "Its runs, timed or not, include those on the perfect crystal, and any on an element, but not those behind its hull of competing phases."]}}